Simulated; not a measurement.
{"formula": "Ba2MgPd3Sb4", "space_group": "P-4m2", "property": "orbital make-up of the electronic states", "method": {"name": "r²SCAN+rVV10, with Löwdin's projections of the states", "program": "our DFT code", "known_error": "In our tests on 61 crystals, our DFT code and VASP agreed within 0.05 eV on a centre and 1 point on a share nine times in ten, but another choice of orbitals often changes a share by 10 to 60% of itself, and typically moves a centre by 0.1 eV, or by 0.3 for an early metal's d and 0.7 for a metal's p."}, "notes": ["Our DFT code projects the states on free atoms' orbitals, made orthogonal by Löwdin's method, and our own script averages over energy, so counts and shares are approximate.", "A shell's centre is the mean energy of the middle 80% of its filled states, over all its element's atoms, and its marks are the means around their 10% and 90% points. Its count includes its share of the bonds, so a formally empty shell has one too.", "Energies are from the Fermi level, and states are counted down to −12 eV, or −17 for Ba 5p, Sb 5s and Sb 5p. A shell may have gaps between its marks, so its centre is a mean and needn't be a level. Weight in a distant band can pull a mark far out, and the centre too.", "Densities of states are of both spins, and are converged to about 5%, except beside narrow peaks and in dips. Those at the Fermi level are averaged over about 0.1 eV, so beside a steep edge they take in its tail.", "The rest of the states lies in shells that aren't named, such as most elements' outer s, or in no orbital, as between the atoms. Most metals' empty p shells aren't projected on, so their neighbours' counts and shares take in part of that weight.", "The empty d shell of Ba is projected on for the shares, and not for the counts.", "The d shell of Ba is wide enough to take in part of the neighbours' states, so its weight at the Fermi level can be too high.", "These states are calculated without spin–orbit coupling, which would split Ba 5p and Sb 5p."], "structure": {"cell": {"a": 4.721, "c": 11.235}, "sites": [["Ba", "2g", 0, 0.5, 0.2552], ["Mg", "1a", 0, 0, 0], ["Pd", "1b", 0.5, 0.5, 0], ["Pd", "2g", 0, 0.5, 0.6187], ["Sb", "1c", 0.5, 0.5, 0.5], ["Sb", "1d", 0, 0, 0.5], ["Sb", "2g", 0, 0.5, 0.8613]], "relaxed_in": "r²SCAN+rVV10", "starting_structure": "a calculated one from the Alexandria database"}, "values": {"filled_shells": {"Ba 5p": {"electrons_per_atom": 6.0, "centre_eV": -13.55, "lower_mark_eV": -13.7, "upper_mark_eV": -12.8}, "Pd 4d": {"electrons_per_atom": 9.4, "centre_eV": -3.08, "lower_mark_eV": -4.5, "upper_mark_eV": -1.5}, "Sb 5s": {"electrons_per_atom": 1.7, "centre_eV": -9.44, "lower_mark_eV": -11.0, "upper_mark_eV": -4.4}, "Sb 5p": {"electrons_per_atom": 4.0, "centre_eV": -2.89, "lower_mark_eV": -5.5, "upper_mark_eV": -0.7}}, "states_at_the_fermi_level_per_eV_per_atom": 0.34, "mean_states_per_eV_per_atom_in_ranges_from_the_fermi_level": {"−1.5 to 0 eV": 0.56, "−0.3 to 0 eV": 0.39, "0 to 0.3 eV": 0.33, "0 to 1.5 eV": 0.25}, "shares_at_the_fermi_level_percent": {"Sb 5p": 51, "Pd 4d": 26, "Ba 5d": 14, "Sb 5s": 3, "the rest": 6}, "states_at_the_fermi_level_per_eV_per_atom_of_its_element": {"Ba 5d": 0.24, "Pd 4d": 0.29, "Sb 5s": 0.024, "Sb 5p": 0.42}}, "ground_state": {"method": "r²SCAN+rVV10", "program": "our DFT code", "energy_above_hull_meV_per_atom": 15, "magnetic_order": "none"}, "notes_on_the_results": {"notes": ["Within 1.5 eV of the Fermi level the density of states, per eV and atom and averaged over about 0.1 eV, is highest (0.74) at −1.20 eV. Within 1.5 eV of the Fermi level it is lowest (0.13) at the upper end of that range."]}, "run_times": {"this_property": ["Our DFT code, r²SCAN+rVV10 single point with density of states, 2 runs (10 atoms, 256 k-points, 1,176-point k-mesh for the density of states): 47 to 54 s each on 16 vCPUs (AMD EPYC).", "Of these, the runs added for the analysis of the shells (methods run: r²SCAN+rVV10) used 13 vCPU-minutes.", "Of these, the runs added for the analysis of the Fermi level (methods run: r²SCAN+rVV10) used 14 vCPU-minutes.", "A calculation may also rest on runs that weren't added for it."]}}